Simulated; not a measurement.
{"formula": "C22H24La2O16", "space_group": "P-1", "property": "refractive index and optical absorption", "method": {"name": "r²SCAN+rVV10 by independent particles, moved to HSE06's gap, without excitons, local fields, phonons or spin–orbit coupling", "program": "dft", "known_error": "In our tests on 54 crystals with direct gaps over 1.2 eV, it missed the refractive index measured below the gap by 3% on average, while Abbe numbers were about a quarter too high, and absorption near the edge was often only half the measured."}, "notes": ["Local fields would lower the index and the absorption most for light polarised perpendicular to its layers. In our tests on four layered semiconductors, that index less the one within the layers was 0.2 to 0.6 too high, so a large birefringence may be half the real one, and a small one many times too small or of the wrong sign. r²SCAN+rVV10 misplaces the f levels of La, so the transitions from or to them are unreliable.", "Coordinates of k are in the reciprocal axes of the conventional cell.", "The remaining notes are on the crystal's structure and ground state.", "The gap in r²SCAN+rVV10 is typically 20 to 30% too narrow, by our tests."], "caution": "The crystal's structure or ground state is in some doubt; see the notes after the results.", "values": {"refractive_index_at_long_wavelengths": 1.69, "electronic_permittivity": 2.84, "refractive_index_at_589_nm": 1.72, "refractive_index_at_589_nm_by_polarisation": {"at 17° from a": 1.57, "at 31° from b": 1.78, "at 29° from c": 1.8}, "birefringence_at_long_wavelengths": 0.207, "birefringence_at_589_nm": 0.235, "abbe_number": 27, "onset_of_direct_absorption_at_1_per_μm_eV": 4.73, "onset_above_band_gap_eV": 0.1, "onset_of_direct_absorption_at_10_per_μm_eV": 4.73, "direct_absorption_at_589_nm_per_μm": 0, "efficiency_of_an_ideal_solar_cell_0.5_μm_thick_by_direct_absorption_percent": 0.0}, "structure": {"cell": {"a": 7.028, "b": 9.909, "c": 10.707, "alpha": 97.8, "beta": 109.84, "gamma": 104.6}, "sites": [["La", "2i", 0.253, 0.4086, 0.0725], ["H", "2i", 0.0454, 0.6688, 0.6978], ["H", "2i", 0.0317, 0.8651, 0.292], ["H", "2i", 0.1045, 0.396, 0.567], ["H", "2i", 0.1402, 0.5835, 0.4352], ["H", "2i", 0.1103, 0.8649, 1.0075], ["H", "2i", 0.2424, 0.1161, 0.9166], ["H", "2i", 0.2215, 0.7738, 0.1053], ["H", "2i", 0.1868, 0.8315, 0.5273], ["H", "2i", 0.2928, 0.655, 0.6958], ["H", "2i", 0.3614, 0.3176, 0.4445], ["H", "2i", 0.4301, 0.2353, 0.9018], ["H", "2i", 0.4166, 0.0411, 0.7209], ["C", "2i", 0.0157, 0.4726, 0.565], ["C", "2i", 0.1025, 0.1237, 0.216], ["C", "2i", 0.1383, 0.5959, 0.6953], ["C", "2i", 0.1354, 0.9564, 0.3774], ["C", "2i", 0.1765, 0.5377, 0.8212], ["C", "2i", 0.1865, 0.0935, 0.3537], ["C", "2i", 0.2224, 0.9381, 0.5091], ["C", "2i", 0.3202, 0.2111, 0.4624], ["C", "2i", 0.3524, 0.056, 0.6182], ["C", "2i", 0.3993, 0.1936, 0.595], ["C", "2i", 0.4706, 0.6756, 0.2927], ["O", "2i", 0.0769, 0.9513, 0.8731], ["O", "2i", 0.0374, 0.5146, 0.8733], ["O", "2i", 0.0899, 0.7969, 0.065], ["O", "2i", 0.2218, 0.2336, 0.1996], ["O", "2i", 0.3452, 0.2144, 0.9571], ["O", "2i", 0.3456, 0.5058, 0.873], ["O", "2i", 0.4013, 0.6876, 0.1682], ["O", "2i", 0.4324, 0.5544, 0.3188]], "relaxed_in": "r²SCAN+rVV10", "starting_structure": "a measured one from the Crystallography Open Database"}, "ground_state": {"method": "r²SCAN+rVV10", "program": "dft", "energy_above_hull_meV_per_atom": 113, "magnetic_order": "none"}, "notes_on_the_results": {"notes": ["Every transition is moved up by 0.83 eV, which makes the least direct gap 4.73 eV, as in HSE06. The band gap in HSE06 is 4.63 eV, and without phonons nothing is absorbed between the two.", "The transition across r²SCAN+rVV10's least direct gap, at the zone-boundary point k = (0, 0.5, −0.5), is weak: its Kane energy 2|p|²/m is 0.97 eV, as a mean over polarisations. The first transition at that point whose mean Kane energy is 1 eV or more lies 0.29 eV higher. But absorption is strong just above that gap, so the transition across the least direct gap doesn't describe the edge.", "Some polarisation reaches 1 per μm at 4.73 eV, and each has done so by 4.90 eV. But they don't all reach it at once until 5.17 eV.", "Up to 12 eV, the mean ε₂, smoothed, has 5 peaks, of which the lowest in energy and the most prominent are 3.1 at 5.4 eV, 2.0 at 6.1 eV, 1.6 at 7.3 eV and 1.6 at 8.9 eV.", "The onsets share the error of HSE06's gap. In our tests on crystals other than halides to which it gave 4 to 6 eV, HSE06 missed 14 measured band gaps by 0.4 eV on average, nearly always too narrow, and 28 edges of absorption by as much, either way.", "The remaining notes are on the crystal's structure and ground state.", "The crystal's relaxation moved far from the starting structure."]}, "run_times": {"this_property": ["HSE06 single point with band energies (64 atoms, 12 k-points, bands at 6 k-points): 39 s on 32 vCPUs (AMD EPYC).", "r²SCAN+rVV10 single point with independent-particle optics, 2 runs (64 atoms, 24 k-points): 38 s (1 k-point for the optics, 122 empty bands) and 11 min (181 empty bands) on 16 vCPUs (AMD EPYC).", "Together these used 3.5 vCPU-hours."]}}